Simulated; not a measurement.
{"formula": "HfZrCoAs", "space_group": "P2_1/m", "property": "orbital make-up of the electronic states", "method": {"name": "r²SCAN, with Löwdin's projections of the states", "program": "our DFT code", "known_error": "In our tests on 61 crystals, our DFT code and VASP agreed within 0.05 eV on a centre and 1 point on a share nine times in ten, but another choice of orbitals often changes a share by 10 to 60% of itself, and typically moves a centre by 0.1 eV, or by 0.3 for an early metal's d and 0.7 for a metal's p."}, "notes": ["Our DFT code projects the states on free atoms' orbitals, made orthogonal by Löwdin's method, and our own script averages over energy, so counts and shares are approximate.", "A shell's centre is the mean energy of the middle 80% of its filled states, over all its element's atoms, and its marks are the means around their 10% and 90% points. Its count includes its share of the bonds, so a formally empty shell has one too.", "Energies are from the Fermi level, and states are counted down to −12 eV, or −17 for Hf 5d, Zr 4d, As 4s and As 4p. A shell may have gaps between its marks, so its centre is a mean and needn't be a level. Weight in a distant band can pull a mark far out, and the centre too.", "Densities of states are of both spins, and are converged to about 5%, except beside narrow peaks and in dips. Those at the Fermi level are averaged over about 0.1 eV, so beside a steep edge they take in its tail.", "The rest of the states lies in shells that aren't named, such as most elements' outer s, or in no orbital, as between the atoms. Most metals' empty p shells aren't projected on, so their neighbours' counts and shares take in part of that weight.", "These states are calculated without spin–orbit coupling, which would split Hf 5d.", "The remaining notes are on the crystal's structure and ground state.", "r²SCAN puts the magnetic metals Cr, Fe and Co too low in energy beside many of their compounds, so one that has been made can seem unstable, most of all where that element is among its competing phases.", "r²SCAN can give a metal moments that are too large, or that the real one lacks, and can choose the wrong order."], "structure": {"cell": {"a": 5.302, "b": 3.679, "c": 7.569, "beta": 109.47}, "sites": [["Hf", "2e", 0.2375, 0.25, 0.4416], ["Zr", "2e", 0.6949, 0.25, 0.9138], ["Co", "2e", 0.6277, 0.25, 0.2931], ["As", "2e", 0.1297, 0.25, 0.7884]], "relaxed_in": "r²SCAN", "starting_structure": "a calculated one, made by putting other elements into a structure from the Materials Project or the Crystallography Open Database and relaxing it with the learned potential PET-OMat"}, "values": {"filled_shells": {"Hf 5d": {"electrons_per_atom": 3.1, "centre_eV": -2.19, "lower_mark_eV": -5.7, "upper_mark_eV": -0.5}, "Zr 4d": {"electrons_per_atom": 3.1, "centre_eV": -2.21, "lower_mark_eV": -6.0, "upper_mark_eV": -0.3}, "Co 3d": {"electrons_per_atom": 7.8, "centre_eV": -1.97, "lower_mark_eV": -3.4, "upper_mark_eV": -0.8}, "As 4s": {"electrons_per_atom": 1.5, "centre_eV": -12.08, "lower_mark_eV": -12.6, "upper_mark_eV": -8.4}, "As 4p": {"electrons_per_atom": 3.8, "centre_eV": -4.19, "lower_mark_eV": -5.9, "upper_mark_eV": -1.4}}, "states_at_the_fermi_level_per_eV_per_atom": 0.57, "mean_states_per_eV_per_atom_in_ranges_from_the_fermi_level": {"−1.5 to 0 eV": 0.93, "−0.3 to 0 eV": 0.69, "0 to 0.3 eV": 0.51, "0 to 1.5 eV": 0.57}, "shares_at_the_fermi_level_percent": {"Zr 4d": 35, "Co 3d": 28, "Hf 5d": 21, "As 4p": 6, "the rest": 10}, "states_at_the_fermi_level_per_eV_per_atom_of_its_element": {"Hf 5d": 0.48, "Zr 4d": 0.8, "Co 3d": 0.64, "As 4s": 0.01, "As 4p": 0.13}}, "ground_state": {"method": "r²SCAN", "program": "our DFT code", "energy_above_hull_meV_per_atom": 71, "magnetic_order": "antiferromagnetic"}, "notes_on_the_results": {"notes": ["Within 1.5 eV of the Fermi level the density of states, per eV and atom and averaged over about 0.1 eV, is highest (1.52) at the lower end of that range. Within 1.5 eV of the Fermi level it is lowest (0.47) at +0.40 eV."]}, "run_times": {"this_property": ["Our DFT code, r²SCAN single point with density of states (16 atoms, 180 k-points, 1,089-point k-mesh for the density of states, spin-polarised): 3.8 min on 16 vCPUs (AMD EPYC)."]}}